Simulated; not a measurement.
{"formula": "Li12Mn2O9", "space_group": "P1", "property": "refractive index and optical absorption", "method": {"name": "r²SCAN+U by independent particles, moved to HSE06's gap, without excitons, local fields, phonons or spin–orbit coupling", "program": "dft", "known_error": "We have no test on magnets, and in our tests on 54 other crystals with direct gaps over 1.2 eV, it missed the refractive index measured below the gap by 3% on average."}, "notes": ["The onsets share the error of HSE06's gap. In our tests on 44 magnetic insulators of 3d metals, HSE06 missed the measured gap, mostly an edge of absorption, by 0.7 eV on average, and was usually too wide.", "Coordinates of k are in the reciprocal axes of the conventional cell.", "The remaining notes are on the crystal's structure and ground state.", "In our tests on oxides, the gap in r²SCAN with a U missed measured ones by 0.5 eV on average, and was about as often too wide as too narrow.", "r²SCAN+U can choose the wrong magnetic order, or give one to a crystal that really has none."], "caution": "Some of these results are doubtful; see the notes after them.", "values": {"refractive_index_at_long_wavelengths": 1.74, "electronic_permittivity": 3.04, "refractive_index_at_589_nm": 1.8, "refractive_index_at_589_nm_by_polarisation": {"at 39° from a": 1.77, "at 59° from a": 1.82, "at 37° from c": 1.82}, "birefringence_at_long_wavelengths": 0.04, "birefringence_at_589_nm": 0.051, "abbe_number": null, "onset_of_direct_absorption_at_1_per_μm_eV": 2.64, "onset_above_band_gap_eV": 0.08, "onset_of_direct_absorption_at_10_per_μm_eV": 4.75, "direct_absorption_at_589_nm_per_μm": 0, "efficiency_of_an_ideal_solar_cell_0.5_μm_thick_by_direct_absorption_percent": 8.8}, "structure": {"cell": {"a": 5.569, "b": 5.659, "c": 8.019, "alpha": 87.54, "beta": 87.01, "gamma": 62.47}, "sites": [["Li", "1a", 0, 0, 0], ["Li", "1a", 0.0087, 0.6605, 0.8278], ["Li", "1a", 0.0454, 0.3683, 0.1356], ["Li", "1a", 0.2721, 0.0946, 0.8186], ["Li", "1a", 0.3176, 0.9726, 0.3112], ["Li", "1a", 0.3423, 0.7148, 0.6578], ["Li", "1a", 0.5973, 0.1108, 0.1425], ["Li", "1a", 0.6621, 0.4035, 0.3221], ["Li", "1a", 0.6742, 0.9808, 0.6606], ["Li", "1a", 0.6935, 0.3345, 0.8066], ["Li", "1a", 0.9235, 0.7464, 0.3219], ["Li", "1a", 0.9748, 0.059, 0.5108], ["Mn", "1a", 0.2762, 0.366, 0.4985], ["Mn", "1a", 0.5926, 0.705, 0.0147], ["O", "1a", 0.0226, 0.3329, 0.3732], ["O", "1a", 0.2559, 0.7031, 0.4235], ["O", "1a", 0.3186, 0.0412, 0.0622], ["O", "1a", 0.3619, 0.3584, 0.7183], ["O", "1a", 0.6125, 0.0768, 0.4094], ["O", "1a", 0.6233, 0.7129, 0.7768], ["O", "1a", 0.7222, 0.3474, 0.0653], ["O", "1a", 0.8918, 0.7454, 0.0891], ["O", "1a", 0.9972, 0.9976, 0.7475]], "relaxed_in": "r²SCAN+U (U = 1.7 eV on Mn)", "starting_structure": "a calculated one from the Materials Project"}, "ground_state": {"method": "r²SCAN+U", "program": "dft", "energy_above_hull_meV_per_atom": 91, "magnetic_order": "ferromagnetic"}, "notes_on_the_results": {"notes": ["Every transition is moved up by 1.38 eV, which makes the least direct gap 2.61 eV, as in HSE06. The band gap in HSE06 is 2.57 eV, and without phonons nothing is absorbed between the two.", "The transition across r²SCAN+U's least direct gap, at the zone-boundary point k = (0.5, 0.5, 0.5), is forbidden or nearly so: its Kane energy 2|p|²/m is under 0.01 eV. No transition at that point up to 3.0 eV higher has a mean Kane energy of 1 eV.", "Some polarisation reaches 1 per μm at 2.62 eV, and at 2.89 eV all of them do, a spread of 0.27 eV. The first polarisation lies at 43° from a and the last at 31° from b, 40° apart. In between, the strongest absorption falls back to 1.7 per μm, at 2.70 eV.", "Up to 10 eV, the mean ε₂, smoothed by 0.1 eV, has peaks of 0.68 at 3.0 eV, 0.55 at 3.9 eV, 0.98 at 4.9 eV and 3.5 at 7.5 eV.", "The mean index rises by 0.0798 from 656 to 486 nm, for an Abbe number of 10.1, which doesn't count, since the crystal absorbs at or near those wavelengths.", "Sunlight (AM1.5G) offers 5.4 mA/cm² above the band gap of 2.57 eV, of which a film 500 nm thick on a mirror, with no reflection at its front, absorbs 4.2. With only the radiative loss of a perfect absorber with that gap, a film's efficiency would be 8.8%. That is as uncertain as the absorption near the edge.", "The shift exceeds the gap that it corrects, so the strength of the absorption near the edge is uncertain. Where that absorption is strong, the index is uncertain too, even at long wavelengths. In a magnet one shift for all transitions is crude, and those within an ion's own shell, which colour many such crystals, are missing."]}, "run_times": {"this_property": ["HSE06 single point with band energies (23 atoms, 40 k-points, bands at 6 k-points, spin-polarised): 35 s on 16 vCPUs (AMD EPYC).", "r²SCAN+U single point with independent-particle optics (23 atoms, 224 k-points, 130 bands, k·p interpolation between the k-points, spin-polarised): 74 s on 16 vCPUs (AMD EPYC).", "r²SCAN+U single point with independent-particle optics (23 atoms, 224 k-points, 1 k-point for the optics, 38 empty bands, spin-polarised): 58 s on 16 vCPUs (AMD EPYC).", "Together these used 45 vCPU-minutes."]}}